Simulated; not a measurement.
{"formula": "YSc2N3", "space_group": "P-3m1", "property": "point defect", "of": {"defect": "C on N's site", "site": ["N", "1b", 0, 0, 0.5]}, "method": {"name": "r²SCAN supercell at one k-point, searched from several starting structures in PBEsol, corrected for its size, and set against HSE06's band edges", "program": "VASP 6.6.1, with our DFT code for the band edges and the permittivity, and pydefect 0.10.1 for the correction", "known_error": "Twenty-four acceptors' levels were 0.26 eV from measured ones on average, and mostly too deep; formation energies were 0.5 eV off for Schottky and Frenkel pairs, nearly all in halides, and a like calculation of neutral oxygen vacancies was 0.8 eV off."}, "notes": ["Only the nearest neighbours are listed, so longer bonds may be left out."], "caution": "Some of these results are doubtful; see the notes after them.", "values": {"host_band_gap_eV": 0.91, "stable_charges": [0, -1], "transition_levels": [{"charges": "0/-1", "above_valence_band_eV": 0.47, "below_conduction_band_eV": 0.45}], "formation_energy_with_fermi_level_at_valence_band_top_eV": {"0": 1.05, "-1": 1.51}, "formation_energy_with_fermi_level_in_mid_gap_eV": 1.05, "growth_for_these_energies": {"favours_the_defect": "most", "chemical_potentials_from_elements_at_0_K_eV": {"C": -0.58, "N": -3.58}, "in_equilibrium_with": ["the phases into which the crystal would decompose, in its place", "solid YN from the Materials Project", "solid Y₃C₄ from the Materials Project", "solid Y₂C from the Materials Project"]}, "unpaired_electrons": {"0": 1, "-1": 0}, "capture_of_a_carrier": {"charge_before": -1, "captures": "hole", "zero_phonon_line_eV": 0.47, "relaxation_energy_eV": 0.31, "mean_phonon_energy_meV": 51, "huang_rhys_factor": 6.2, "classical_barrier_to_nonradiative_capture_eV": 0.02, "emission_peak_if_radiative_eV": null, "emission_width_at_300_K_eV": null}}, "structure": {"cell": {"a": 3.278, "c": 8.029}, "sites": [["Y", "1a", 0, 0, 0], ["Sc", "2d", "1/3", "2/3", 0.3404], ["N", "1b", 0, 0, 0.5], ["N", "2d", "1/3", "2/3", 0.8198]], "relaxed_in": "r²SCAN", "starting_structure": "a calculated one from the Open Quantum Materials Database"}, "ground_state": {"method": "r²SCAN", "program": "our DFT code", "energy_above_hull_meV_per_atom": 54, "magnetic_order": "none"}, "notes_on_the_results": {"notes": ["Charges from +1 to −1 were calculated, in a supercell of 54 atoms whose images lie 9.8 Å apart. There, at one mean-value k-point, away from Γ, VASP relaxed ten defect structures with PBEsol, and then, with r²SCAN, the best at each charge that the defect held. A relaxation stops, often at its first step in the second functional, once it is predicted to gain under 4 meV more in the first or 8 meV in the second, and that gain is counted. One that runs out of steps may have up to 50 meV left. The size correction (after Kumagai and Oba) uses a static permittivity of 59. Of two sites it is on the one that is lowest at a charge of −1, by 0.17 eV in PBEsol. Its other charges were started only there, and on another site its levels may differ.", "Aligned by the mean electrostatic potential, HSE06's valence-band top lies 0.42 eV below r²SCAN's, and its conduction-band bottom 0.13 eV above r²SCAN's, whose gap is 0.36 eV with the supercell's settings. Unless it is said below, a deep level stays put while those edges move, so its depth changes by that edge's shift.", "No positive state was found to be stable in the gap (though the crossing (+1/0) lies only 0.29 eV inside the valence band).", "At a charge of −1, it has 6 Sc at 2.29 Å, where N had 6 Sc at 2.29 Å. At a charge of 0, with one unpaired electron and 46% of the atoms' spin on one C, it has 6 Sc at 2.33 Å, where N had 6 Sc at 2.29 Å.", "These energies put the crystal 54 meV per atom above its competing phases of other formulas, so it is taken as level with them, which narrows the chemical potentials' range or fixes them.", "At a charge of −1 the defect can capture a hole from the valence-band top, which frees 0.47 eV. The atoms then move, by 0.9 amu^½ Å in mass-weighted distance, and give 0.31 eV to phonons, so the emission peaks at 0.15 eV. Of that relaxation, 0.17 eV is the correction for the cell's size, mostly for the ions' polarisation beyond it. The motion and its forces are only those within the cell. By the forces that set off that motion, the phonons' mean energy is 51 meV, and so the Huang–Rhys factor is 6.2. That makes the band 0.30 eV wide at half its height in the cold, and 0.34 eV at 300 K. The two states' parabolas cross 0.02 eV up, which is the classical barrier to capture without light. Any error in HSE06's gap passes into these energies. Stiff modes rule the phonons' mean energy, so the Huang–Rhys factor is a lower bound. By these energies so much of what the capture frees goes to phonons that it would hardly give light, so its peak and width are only for information. In our tests in GaN, this method's emission peaks were 0.15 to 0.9 eV too low.", "These numbers aren't settled, and are only for information. With the Fermi level at the valence-band top, the formation energy came out at 1.34 eV at a charge of +1.", "N₂ is taken as no richer than at 1000 K and 1 bar, and all else is at 0 K. No growth is in equilibrium with so unstable a crystal. Its own atoms' chemical potentials are on average 0.05 eV higher than those that are used, and one element's may be many times that, which would shift the formation energies, but not the levels.", "The remaining notes are on the crystal's structure and ground state.", "In r²SCAN, a gap as narrow as this crystal's is often half the real one, or less."]}, "run_times": {"this_property": ["Our DFT code, r²SCAN single point (6 atoms, 144 k-points): 7 s on 4 vCPUs (Intel Xeon Platinum 8488C).", "Our DFT code, HSE06 single point with band energies (6 atoms, 243 k-points, bands at 1 k-point): 19 s on 16 vCPUs (AMD EPYC).", "Our DFT code, r²SCAN single point with band energies (6 atoms, 243 k-points, bands at 4 k-points): 4 s on 4 vCPUs (Intel Xeon 6975P-C).", "Our DFT code, r²SCAN DFPT Γ-point phonons, permittivity and Born charges with their ground state (6 atoms, 400 k-points, 1,176-point k-mesh for the density and further k-points of its own for the field's response): 26 s on 16 vCPUs (AMD EPYC).", "pydefect, finite-size charge corrections, 12 runs: 2 to 4 s each on 4 vCPUs (Intel Xeon), summing to 33 s.", "Its runs, timed or not, include those on the perfect crystal, and any on an element, but not those behind its hull of competing phases."]}}